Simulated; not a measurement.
{"formula": "LaMgPt2", "space_group": "R-3m", "property": "plasma frequency and Fermi velocity", "method": {"name": "r²SCAN", "program": "The DFT code and BoltzTraP2 26.3.1", "known_error": "In our tests on 28 metals, its plasma frequencies missed the measured ones by 13% in the median and were mostly too high, most of all in the magnets Fe and FeSn, at 1.7 and 2.6 times the measured."}, "notes": ["BoltzTraP2 interpolated the bands from 264 irreducible k-points. The sums over the Fermi surface are at 300 K, without spin–orbit coupling. The plasma frequency is Drude's, unscreened. All electrons are taken to have one mean free path λ, which isn't calculated. Correlations that make electrons heavier are left out."], "structure": {"cell": {"a": 4.479, "c": 14.898}, "sites": [["La", "3a", 0, 0, 0], ["Mg", "3b", 0, 0, 0.5], ["Pt", "6c", 0, 0, 0.2134]], "relaxed_in": "r²SCAN", "starting_structure": "a calculated one from the Alexandria database"}, "values": {"plasma_frequency_eV": 4.28, "rms_fermi_velocity_1e5_m_per_s": 6.97, "resistivity_times_mean_free_path_1e-16_ohm_m2": 19.8, "lowest_plasma_frequency_eV": 3.4, "highest_plasma_frequency_eV": 4.66, "resistivity_times_mean_free_path_along_best_axis_1e-16_ohm_m2": 16.9, "resistivity_times_mean_free_path_along_worst_axis_1e-16_ohm_m2": 30.1}, "ground_state": {"method": "r²SCAN", "program": "dft", "energy_above_hull_meV_per_atom": 39, "magnetic_order": "none"}, "notes_on_the_results": {"notes": ["The plasma frequency is 4.66 eV in the ab plane and 3.40 along c, with a root mean square of 4.28. On their own k-mesh, these sums have 0.31 states per eV and atom at the Fermi level.", "The resistivity times λ is 16.9 × 10⁻¹⁶ Ω m² in the ab plane and 30.1 along c, with a harmonic mean of 19.8."]}, "run_times": {"this_property": ["r²SCAN single point with band energies, 3 runs (4 atoms, 675 k-points): from 10 s (bands at 111 k-points) to 16 s (bands at 264 k-points) on 4 vCPUs, summing to 41 s.", "BoltzTraP2, band interpolation and Boltzmann transport, 2 runs (4 atoms, 3 bands): 6 s (111 irreducible k-points) and 6 s (264 irreducible k-points) on 4 vCPUs (Intel Xeon).", "Together these used 3.5 vCPU-minutes."]}}